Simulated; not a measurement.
{"formula": "Ca4Ni3C5", "space_group": "C2/m", "property": "surface energy and work function", "of": {"face": "(0 0 1)", "termination": "Ca, with C at 0.08 Å beneath it as cut"}, "method": {"name": "r²SCAN on a slab", "program": "dft", "known_error": "In our r²SCAN tests, work functions were 0.2 eV too low on average and up to 0.7 (37 faces of 16 crystals), and five elements' mean surface energies within 21% of measurement; compounds' are untested."}, "notes": ["The surface stress is rough: in our test on one face of a metal, it went from 0.8 to 1.9 N/m with the mesh and the thickness.", "The cut breaks 19.3 Ca–C (2.68 Å) bonds per nm², for the two new faces together.", "The slab is bare and stoichiometric. A learned potential (PET-OMat) chose its cut and starting positions, from which r²SCAN relaxed it. A reconstruction may have been missed, and no other thickness was tried."], "structure": {"cell": {"a": 11.049, "b": 3.744, "c": 9.743, "beta": 112.56}, "sites": [["Ca", "4i", 0.1001, 0, 0.3983], ["Ca", "4i", 0.2555, 0, 0.8368], ["Ni", "2a", 0, 0, 0], ["Ni", "4i", 0.4589, 0, 0.163], ["C", "2b", 0, 0.5, 0], ["C", "4i", 0.3277, 0, 0.3888], ["C", "4i", 0.3983, 0, 0.3095]], "relaxed_in": "r²SCAN", "starting_structure": "a calculated one from the Materials Project", "slab": {"atoms": 24, "thickness_A": 18.0, "surface_cell": {"a": 3.74, "b": 5.83, "gamma": 108.7}}}, "values": {"surface_energy_J_per_m2": 0.94, "work_function_eV": 1.69, "tensile_surface_stress_averaged_over_directions_N_per_m": -0.1, "outer_atoms_move_out_from_slab_middle_A": {"Ca": -0.22}}, "ground_state": {"method": "r²SCAN", "program": "dft", "energy_above_hull_meV_per_atom": 0, "magnetic_order": "none"}, "run_times": {"this_property": ["The learned potential PET-OMat, first guess at the structure, which DFT may not use (12 atoms): 9 s on 4 vCPUs (Intel Xeon).", "The learned potential PET-OMat, screening and relaxations of candidate slabs, 3 runs (at most 112 atoms): from 77 s (1 face) to 8.7 min (13 faces) on 16 vCPUs, summing to 11 min.", "r²SCAN relaxation in a fixed cell, 3 runs (cell with vacuum, 6 steps): from 34 s (24 atoms, 100 k-points) to 2.1 min (72 atoms, 16 k-points) on 16 vCPUs (AMD EPYC), summing to 3.7 min.", "r²SCAN single point, 6 runs: from 37 s (12 atoms, 1,170 k-points) to 1.9 min (72 atoms, 30 k-points, cell with vacuum) on 16 vCPUs (AMD EPYC), summing to 6.1 min.", "Together these used 5.6 vCPU-hours.", "These runs were for 3 cuts of its faces together."]}}